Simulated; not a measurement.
{"formula": "Ag2HgGeSe4", "space_group": "I-42m", "property": "surface energy and work function", "of": {"face": "(1 1 0)", "termination": "half a plane of Ag, with Se at 0.19 Å beneath it as cut"}, "method": {"name": "r²SCAN+rVV10 on a slab", "program": "dft", "known_error": "In our r²SCAN tests, work functions were 0.2 eV too low on average and up to 0.7 (37 faces of 16 crystals), and five elements' mean surface energies within 21% of measurement; compounds' are untested."}, "notes": ["The surface stress is rough: in our test on one face of a metal, it went from 0.8 to 1.9 N/m with the mesh and the thickness.", "The cut leaves half of one plane on each side, and a face that ends in a whole plane can have very different values.", "The cut breaks 8.0 Ag–Se (2.61 Å) and 4.0 Hg–Se (2.69 Å) bonds per nm², for the two new faces together.", "The slab is bare and stoichiometric. A learned potential (PET-OMat) chose its cut and starting positions, from which r²SCAN+rVV10 relaxed it. A reconstruction may have been missed, and no other thickness was tried.", "The values leave out spin–orbit coupling.", "The remaining notes are on the crystal's structure and ground state.", "r²SCAN+rVV10 puts Cu's and Ag's filled d levels too high, so such a compound's gap is typically 0.6 to 1.1 eV too narrow, and can close."], "caution": "Some of these results are doubtful; see the notes after them.", "values": {"surface_energy_J_per_m2": 0.46, "work_function_eV": null, "tensile_surface_stress_averaged_over_directions_N_per_m": 0.4, "outer_atoms_move_out_from_slab_middle_A": {"Ag": -0.99}}, "structure": {"cell": {"a": 5.889, "c": 12.052}, "sites": [["Ag", "4d", 0, 0.5, 0.25], ["Hg", "2a", 0, 0, 0], ["Ge", "2b", 0, 0, 0.5], ["Se", "8i", 0.2273, 0.2273, 0.38]], "relaxed_in": "r²SCAN+rVV10", "starting_structure": "a calculated one, made by putting other elements into a structure from the Materials Project or the Crystallography Open Database and relaxing it with the learned potential PET-OMat", "slab": {"atoms": 24, "thickness_A": 12.5, "surface_cell": {"a": 7.32, "b": 7.32, "gamma": 110.7}}}, "ground_state": {"method": "r²SCAN+rVV10", "program": "dft", "energy_above_hull_meV_per_atom": 23, "magnetic_order": "none"}, "notes_on_the_results": {"notes": ["The crystal has next to no gap, but the slab has one of 0.91 eV, and its Fermi level is taken at the middle of that. So its levels are unreliable, and aren't given as values.", "Relaxing moves Ag atoms by up to 1.2 Å, so the values are of a face that has rearranged, and may no longer end as it was cut."]}, "run_times": {"this_property": ["The learned potential PET-OMat, first guess at the structure, which DFT may not use (8 atoms): 9 s on 4 vCPUs (AMD EPYC).", "The learned potential PET-OMat, screening and relaxations of candidate slabs, 3 runs (at most 112 atoms): from 53 s (1 face) to 3.5 min (13 faces) on 16 vCPUs, summing to 5.9 min.", "r²SCAN+rVV10 relaxation in a fixed cell (24 atoms, 49 k-points, cell with vacuum, 5 steps): 2.9 min on 4 vCPUs (Intel Xeon Platinum 8488C).", "r²SCAN+rVV10 relaxation in a fixed cell, 3 runs (cell with vacuum): from 2.8 min (24 atoms, 25 k-points, 10 steps) to 7.6 min (48 atoms, 20 k-points, 7 steps) on 16 vCPUs (Intel Xeon), summing to 15 min.", "r²SCAN+rVV10 single point, 3 runs: from 2.6 min (8 atoms, 1,100 k-points) to 9.9 min (24 atoms, 100 k-points, cell with vacuum) on 4 vCPUs, summing to 17 min.", "r²SCAN+rVV10 single point, 5 runs: from 47 s (8 atoms, 1,024 k-points) to 5.4 min (48 atoms, 40 k-points, cell with vacuum) on 16 vCPUs, summing to 14 min.", "r²SCAN+rVV10 single point with band energies (24 atoms, 100 k-points, bands at 28 k-points, cell with vacuum): 7.0 min on 4 vCPUs (Intel Xeon Platinum 8175M).", "r²SCAN+rVV10 single point with band energies, 2 runs (cell with vacuum): 2.7 min (24 atoms, 64 k-points, bands at 20 k-points) and 4.6 min (48 atoms, 40 k-points, bands at 17 k-points) on 16 vCPUs (Intel Xeon).", "Together these used 13 vCPU-hours.", "These runs were for 4 cuts of its faces together."]}}